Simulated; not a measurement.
{"formula": "Ca2ScRuO6", "space_group": "P2_1/c", "property": "infrared spectrum", "method": {"name": "r²SCAN, from the harmonic vibrations at Γ and the Born charges, with those charges from Berry phases, and with the electronic permittivity in HSE06", "program": "dft", "known_error": "In our tests of r²SCAN on 200 measured infrared and Raman lines of 41 crystals, half of the frequencies were within 1.6% and nine in ten within 7%, soft ones worst, but no intensity was compared with a measurement; none of those tests was on a magnet."}, "notes": ["In our tests HSE06's electronic permittivity was 5% below the measured one in MnO, and 7 to 25% below PBEsol+U's in four oxides.", "By symmetry, the optical modes are 12Ag + 12Bg, seen in Raman spectra alone; and 17Au + 16Bu, seen in infrared spectra alone.", "Only a few kinds of bond are examined in naming a mode's motion, so it may also stretch others.", "The lines are at their harmonic, transverse frequencies. Stability away from Γ wasn't calculated. Intensities are areas, averaged over directions and for a mole of the formula as it's written. A relative one has the largest as 100, and is null where symmetry forbids the line. Brackets give the direction of the field that is absorbed. Only the main shares of the kinetic energy are given.", "The remaining notes are on the crystal's structure and ground state.", "r²SCAN can choose the wrong magnetic order, or give one to a crystal that really has none."], "caution": "Some of these results are doubtful; see the notes after them.", "values": {"infrared_active_lines": 33, "strongest_line_cm-1": 530, "its_intensity_km_per_mol": 1801, "total_intensity_km_per_mol": 14514, "highest_polar_longitudinal_frequency_cm-1": 770, "lines": [{"frequency_cm-1": 116, "symmetry": "Au (∥ b)", "relative_intensity": 0, "raman_active": false, "kinetic_energy": "Ru 35%, O 28%, Ca 28%"}, {"frequency_cm-1": 137, "symmetry": "Bu (⊥ b)", "relative_intensity": 6, "raman_active": false, "kinetic_energy": "Ru 49%, O 34%"}, {"frequency_cm-1": 156, "symmetry": "Ag", "relative_intensity": null, "raman_active": true, "kinetic_energy": "O 75%, Ca 25%"}, {"frequency_cm-1": 157, "symmetry": "Au (∥ b)", "relative_intensity": 2, "raman_active": false, "kinetic_energy": "Ca 68%"}, {"frequency_cm-1": 166, "symmetry": "Bu (⊥ b)", "relative_intensity": 4, "raman_active": false, "kinetic_energy": "Ca 67%, Sc 21%"}, {"frequency_cm-1": 172, "symmetry": "Ag", "relative_intensity": null, "raman_active": true, "kinetic_energy": "Ca 87%"}, {"frequency_cm-1": 172, "symmetry": "Au (∥ b)", "relative_intensity": 0, "raman_active": false, "kinetic_energy": "Ru 44%, Ca 29%, Sc 17%"}, {"frequency_cm-1": 177, "symmetry": "Bg", "relative_intensity": null, "raman_active": true, "kinetic_energy": "Ca 77%, O 23%"}, {"frequency_cm-1": 179, "symmetry": "Bu (⊥ b)", "relative_intensity": 19, "raman_active": false, "kinetic_energy": "Ca 54%, Ru 19%"}, {"frequency_cm-1": 179, "symmetry": "Au (∥ b)", "relative_intensity": 1, "raman_active": false, "kinetic_energy": "Ca 38%, Ru 32%, Sc 20%"}, {"frequency_cm-1": 187, "symmetry": "Ag", "relative_intensity": null, "raman_active": true, "kinetic_energy": "Ca 88%"}, {"frequency_cm-1": 193, "symmetry": "Bg", "relative_intensity": null, "raman_active": true, "kinetic_energy": "O 73%, Ca 27%"}, {"frequency_cm-1": 209, "symmetry": "Bu (⊥ b)", "relative_intensity": 18, "raman_active": false, "kinetic_energy": "Ca 59%, O 25%"}, {"frequency_cm-1": 213, "symmetry": "Bg", "relative_intensity": null, "raman_active": true, "kinetic_energy": "O 73%, Ca 27%"}, {"frequency_cm-1": 221, "symmetry": "Bg", "relative_intensity": null, "raman_active": true, "kinetic_energy": "Ca 62%, O 38%"}, {"frequency_cm-1": 227, "symmetry": "Au (∥ b)", "relative_intensity": 16, "raman_active": false, "kinetic_energy": "Ca 63%, Ru 16%"}, {"frequency_cm-1": 241, "symmetry": "Bg", "relative_intensity": null, "raman_active": true, "kinetic_energy": "Ca 76%, O 24%"}, {"frequency_cm-1": 247, "symmetry": "Au (∥ b)", "relative_intensity": 26, "raman_active": false, "kinetic_energy": "Sc 53%, O 31%"}, {"frequency_cm-1": 254, "symmetry": "Ag", "relative_intensity": null, "raman_active": true, "kinetic_energy": "Ca 74%, O 26%"}, {"frequency_cm-1": 262, "symmetry": "Au (∥ b)", "relative_intensity": 3, "raman_active": false, "kinetic_energy": "O 75%, Sc 16%"}, {"frequency_cm-1": 272, "symmetry": "Ag", "relative_intensity": null, "raman_active": true, "kinetic_energy": "O 90%"}, {"frequency_cm-1": 272, "symmetry": "Bu (⊥ b)", "relative_intensity": 97, "raman_active": false, "kinetic_energy": "Sc 53%, O 36%"}, {"frequency_cm-1": 283, "symmetry": "Bu (⊥ b)", "relative_intensity": 84, "raman_active": false, "kinetic_energy": "Sc 58%, O 29%"}, {"frequency_cm-1": 292, "symmetry": "Au (∥ b)", "relative_intensity": 36, "raman_active": false, "kinetic_energy": "O 68%, Sc 30%"}, {"frequency_cm-1": 299, "symmetry": "Bu (⊥ b)", "relative_intensity": 9, "raman_active": false, "kinetic_energy": "O 39%, Sc 34%, Ca 20%"}, {"frequency_cm-1": 300, "symmetry": "Au (∥ b)", "relative_intensity": 10, "raman_active": false, "kinetic_energy": "O 59%, Sc 33%"}, {"frequency_cm-1": 309, "symmetry": "Ag", "relative_intensity": null, "raman_active": true, "kinetic_energy": "O 90%"}, {"frequency_cm-1": 313, "symmetry": "Bu (⊥ b)", "relative_intensity": 6, "raman_active": false, "kinetic_energy": "O 79%"}, {"frequency_cm-1": 318, "symmetry": "Bg", "relative_intensity": null, "raman_active": true, "kinetic_energy": "O 81%, Ca 19%"}, {"frequency_cm-1": 318, "symmetry": "Au (∥ b)", "relative_intensity": 43, "raman_active": false, "kinetic_energy": "O 55%, Sc 24%"}, {"frequency_cm-1": 321, "symmetry": "Bu (⊥ b)", "relative_intensity": 4, "raman_active": false, "kinetic_energy": "O 60%, Ru 17%"}, {"frequency_cm-1": 352, "symmetry": "Au (∥ b)", "relative_intensity": 25, "raman_active": false, "kinetic_energy": "O 71%"}, {"frequency_cm-1": 359, "symmetry": "Ag", "relative_intensity": null, "raman_active": true, "kinetic_energy": "O 94%"}, {"frequency_cm-1": 376, "symmetry": "Bg", "relative_intensity": null, "raman_active": true, "kinetic_energy": "O 93%"}, {"frequency_cm-1": 380, "symmetry": "Au (∥ b)", "relative_intensity": 10, "raman_active": false, "kinetic_energy": "Ru 38%, O 36%, Sc 24%"}, {"frequency_cm-1": 388, "symmetry": "Bu (⊥ b)", "relative_intensity": 20, "raman_active": false, "kinetic_energy": "O 78%"}, {"frequency_cm-1": 394, "symmetry": "Bu (⊥ b)", "relative_intensity": 14, "raman_active": false, "kinetic_energy": "O 45%, Ru 29%, Sc 25%"}, {"frequency_cm-1": 403, "symmetry": "Bu (⊥ b)", "relative_intensity": 52, "raman_active": false, "kinetic_energy": "O 47%, Ru 29%, Sc 19%"}, {"frequency_cm-1": 426, "symmetry": "Ag", "relative_intensity": null, "raman_active": true, "kinetic_energy": "O 100%"}, {"frequency_cm-1": 431, "symmetry": "Bg", "relative_intensity": null, "raman_active": true, "kinetic_energy": "O 98%"}, {"frequency_cm-1": 432, "symmetry": "Bu (⊥ b)", "relative_intensity": 3, "raman_active": false, "kinetic_energy": "O 73%"}, {"frequency_cm-1": 434, "symmetry": "Ag", "relative_intensity": null, "raman_active": true, "kinetic_energy": "O 100%"}, {"frequency_cm-1": 437, "symmetry": "Au (∥ b)", "relative_intensity": 4, "raman_active": false, "kinetic_energy": "O 65%, Ru 18%"}, {"frequency_cm-1": 457, "symmetry": "Au (∥ b)", "relative_intensity": 1, "raman_active": false, "kinetic_energy": "O 83%", "motion": "stretches Sc–O"}, {"frequency_cm-1": 459, "symmetry": "Bg", "relative_intensity": null, "raman_active": true, "kinetic_energy": "O 100%"}, {"frequency_cm-1": 524, "symmetry": "Bu (⊥ b)", "relative_intensity": 18, "raman_active": false, "kinetic_energy": "O 88%", "motion": "stretches Ru–O"}, {"frequency_cm-1": 530, "symmetry": "Au (∥ b)", "relative_intensity": 100, "raman_active": false, "kinetic_energy": "O 93%", "motion": "stretches Ru–O"}, {"frequency_cm-1": 544, "symmetry": "Bu (⊥ b)", "relative_intensity": 92, "raman_active": false, "kinetic_energy": "O 94%", "motion": "stretches Ru–O"}, {"frequency_cm-1": 548, "symmetry": "Au (∥ b)", "relative_intensity": 0, "raman_active": false, "kinetic_energy": "O 87%", "motion": "stretches Ru–O"}, {"frequency_cm-1": 551, "symmetry": "Bu (⊥ b)", "relative_intensity": 80, "raman_active": false, "kinetic_energy": "O 91%", "motion": "stretches Ru–O"}, {"frequency_cm-1": 561, "symmetry": "Bg", "relative_intensity": null, "raman_active": true, "kinetic_energy": "O 100%", "motion": "stretches Ru–O and Sc–O"}, {"frequency_cm-1": 563, "symmetry": "Ag", "relative_intensity": null, "raman_active": true, "kinetic_energy": "O 100%", "motion": "stretches Ru–O and Sc–O"}, {"frequency_cm-1": 571, "symmetry": "Au (∥ b)", "relative_intensity": 0, "raman_active": false, "kinetic_energy": "O 77%, Ru 19%", "motion": "stretches Ru–O"}, {"frequency_cm-1": 572, "symmetry": "Ag", "relative_intensity": null, "raman_active": true, "kinetic_energy": "O 100%", "motion": "stretches Ru–O and Sc–O"}, {"frequency_cm-1": 706, "symmetry": "Bg", "relative_intensity": null, "raman_active": true, "kinetic_energy": "O 98%", "motion": "stretches Ru–O and Sc–O"}, {"frequency_cm-1": 733, "symmetry": "Bg", "relative_intensity": null, "raman_active": true, "kinetic_energy": "O 100%", "motion": "stretches Ru–O and Sc–O"}, {"frequency_cm-1": 764, "symmetry": "Ag", "relative_intensity": null, "raman_active": true, "kinetic_energy": "O 100%", "motion": "stretches Ru–O and Sc–O"}]}, "structure": {"cell": {"a": 5.436, "b": 5.6, "c": 9.466, "beta": 124.83}, "sites": [["Ca", "4e", 0.2629, 0.0534, 0.7497], ["Sc", "2a", 0, 0, 0], ["Ru", "2d", 0.5, 0, 0.5], ["O", "4e", 0.1656, 0.0298, 0.2589], ["O", "4e", 0.2586, 0.6962, 0.0476], ["O", "4e", 0.358, 0.2127, 0.0504]], "relaxed_in": "r²SCAN", "starting_structure": "a calculated one from the Alexandria database"}, "ground_state": {"method": "r²SCAN", "program": "dft", "energy_above_hull_meV_per_atom": 0, "magnetic_order": "antiferromagnetic"}, "notes_on_the_results": {"notes": ["The second strongest line, at 272 cm⁻¹, is 97% as strong as the strongest, so a small error could make them change places.", "The Born charges, as means over directions and each element's atoms, are 2.42 for Ca, 5.37 for Sc, 6.28 for Ru and −2.75 for O. A line's dipole needn't follow from the mean Born charges, since their principal values run from −4.85 to −1.60 for O.", "The remaining notes are on the crystal's structure and ground state.", "Without a U, the gap in r²SCAN of a compound with moments on an open d shell can be several times too narrow.", "The ground state leaves out spin–orbit coupling, which is strong on Ru, and can change or remove the moments, and with them the order and any gap."]}, "run_times": {"this_property": ["r²SCAN finite-difference Γ-point phonons with their ground state (20 atoms, 96 k-points, spin-polarised): 32 s on one H100 GPU.", "r²SCAN single point with Berry-phase polarisation, 7 runs (20 atoms, 245 k-points, spin-polarised): 4 to 5 s each on one H100 GPU, summing to 30 s.", "r²SCAN single point with Berry-phase polarisation, 17 runs (20 atoms, 245 k-points, spin-polarised): 1.7 to 11 min each on 4 vCPUs, summing to 56 min.", "r²SCAN single point with Berry-phase polarisation, 7 runs (20 atoms, 245 k-points, spin-polarised): 36 to 74 s each on 16 vCPUs, summing to 6.2 min.", "HSE06 single point (20 atoms, 36 k-points, spin-polarised): 64 s on 16 vCPUs (Intel Xeon).", "HSE06 DFPT permittivity and Born charges with their ground state (20 atoms, 36 k-points, further k-points of its own for the field's response, spin-polarised): 8.5 min on 32 vCPUs (AMD EPYC).", "Together these used 10 vCPU-hours and 62 s of an H100."]}}